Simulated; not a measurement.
{"material": "amorphous Al₅₃P₂₆Na₂₁ oxide", "family": "silicate glasses and oxynitrides", "design": {"base": "Al", "second": "Na", "second_percent": 21, "third": "P", "third_percent": 26, "fourth": null, "fourth_percent": 0, "nitrogen": 0}, "nominal_atomic_percent": {"Al": 20.78, "Na": 8.24, "O": 60.78, "P": 10.2}, "method": "One cell of this glass, which learned potentials quenched from the melt and DFT then relaxed. One cell's values scatter about the glass's. Springs kept the hot anions from pairing. So fast a quench leaves more disorder than a real glass has, and the composition may really crystallise or unmix. VASP then calculated the cells in r²SCAN+rVV10 at one k-point, without spin. A cell counts as relaxed if no force is over 0.15 eV/Å. A learned potential proposes how the ions follow a strain or a field, and directions in which it slides are pinned. That can leave one cell's modulus a fifth too high. The moduli are Voigt's averages, an upper bound. Neighbours are counted within 1.32 times the cation's usual distance to its three nearest anions, and their means are over the cations. The mean bond length averages each kind of bond's median. The formation energy is from the elements' crystals and molecules, whose runs had their own cutoff and k-meshes, with no correction. The electrons' responses are plain r²SCAN's. The spectrum is of independent electrons on a finer mesh, with the empty bands raised by HSE06's shift. Tauc's line is fitted where α is 30,000 to 200,000 per cm, and no gap is given where it ends well below the cells' lowest transitions. The index is at 633 nm, from ε∞ in a finite field, with that spectrum's dispersion.", "check_against_measurements": {"summary": "Against measurements on dense films and bulk glasses of oxides and oxynitrides, this method's mean error, and its root-mean-square error in a change, were: density 1% low and 5% (45 cases); Young's modulus 18% low and 21% (29 cases); index 1% high and 3% (34 cases); dielectric constant κ 3% low and 37% (76 cases); Tauc gap 13% low and 23% (31 cases, and 1 with no value). Over amorphous materials of all sorts, they were 1% high and 2% for 50 bond lengths, and 1% high and 13% for 53 coordination numbers. No formation energy or thermal conductivity was compared.", "properties": {"density": {"bar": "met", "least_change_taken_as_resolved": "12%"}, "Young's modulus": {"bar": "missed, with an error in a change of 21% (23% among films), against a bar of 11% and 64% for predicting no change", "least_change_taken_as_resolved": "26%"}, "refractive index": {"bar": "missed, with an error in a change of 4.1% among films, against a bar of 3.5% and 19% for predicting no change", "least_change_taken_as_resolved": "7%"}, "dielectric constant κ": {"bar": "missed, with an error in a change of 37% (45% among films), against a bar of 15% and 90% for predicting no change", "least_change_taken_as_resolved": "45%"}, "Tauc gap": {"bar": "missed, with an error in a change of 23%, against a bar of 9% and 39% for predicting no change", "least_change_taken_as_resolved": "26%"}, "mean bond length": {"bar": "missed, with an error in a change of 2.7% among films, against a bar of 2% and 22% for predicting no change", "least_change_taken_as_resolved": "4%"}, "mean coordination number": {"bar": "missed, with an error in a change of 13% (15% among films), against a bar of 10% and 69% for predicting no change", "least_change_taken_as_resolved": "17%"}}}, "atoms_in_the_cell": {"Al": 20, "Na": 8, "O": 59, "P": 10}, "density_g_per_cm3": 2.694, "youngs_modulus_gpa": 72.573, "mean_coordination": 4.526, "mean_bond_length_angstrom": 1.895, "formation_energy_ev_per_atom": -2.876, "static_dielectric_constant": 6.085, "refractive_index": 1.55, "tauc_gap_ev": 6.165, "bulk_modulus_gpa": 46.88, "shear_modulus_gpa": 29.216, "electronic_dielectric_constant": 2.373, "hse06_gap_between_levels_at_gamma_ev": 5.674, "failures": [], "structure_from_the_learned_potential": {"cubic_cell_side_angstrom": 10.677, "positions_angstrom": {"Al": [[9.9, 1.072, 6.489], [1.73, 2.997, 9.455], [5.772, 2.243, 5.814], [4.903, 6.681, 9.418], [2.824, 5.504, 0.503], [5.168, 1.955, 0.703], [7.794, 6.216, 5.824], [10.345, 6.015, 4.581], [0.677, 1.188, 3.997], [2.48, 0.452, 0.116], [2.314, 0.725, 7.786], [4.891, 5.072, 6.764], [9.778, 6.072, 7.635], [4.323, 3.463, 8.783], [10.166, 1.999, 0.417], [9.148, 9.754, 1.315], [2.318, 8.618, 9.712], [7.434, 8.347, 8.217], [4.905, 7.399, 1.61], [2.105, 8.106, 1.72]], "Na": [[7.719, 5.61, 10.135], [7.089, 1.404, 8.894], [10.405, 6.439, 0.949], [2.709, 3.805, 4.501], [4.225, 7.803, 4.66], [8.203, 1.401, 3.452], [5.3, 10.636, 2.927], [4.566, 9.379, 7.808]], "O": [[0.318, 3.51, 8.598], [3.506, 7.604, 2.549], [0.663, 7.867, 2.652], [4.679, 4.38, 3.65], [2.785, 10.411, 9.175], [1.922, 7.013, 0.302], [8.209, 6.458, 4.046], [0.69, 0.792, 7.306], [4.55, 6.106, 0.455], [0.957, 2.655, 2.941], [9.039, 2.39, 7.363], [8.723, 10.423, 6.41], [3.674, 7.803, 9.049], [6.23, 0.52, 0.76], [4.84, 5.183, 8.524], [9.038, 2.487, 9.802], [2.846, 4.198, 10.018], [6.587, 0.971, 6.689], [9.492, 0.775, 1.4], [7.032, 4.692, 2.686], [10.162, 8.73, 0.31], [0.908, 6.129, 7.378], [6.634, 9.149, 6.765], [2.661, 7.592, 6.22], [3.138, 5.147, 6.463], [6.367, 9.878, 9.326], [8.36, 7.164, 7.199], [8.916, 9.149, 8.878], [10.311, 7.861, 4.819], [6.105, 5.91, 5.905], [4.603, 1.51, 4.746], [6.695, 3.059, 4.512], [9.951, 1.599, 4.84], [10.435, 3.668, 1.026], [2.923, 2.317, 8.371], [2.146, 9.513, 0.7], [6.511, 7.251, 9.209], [3.476, 0.199, 6.556], [5.448, 2.733, 9.881], [6.955, 10.407, 4.551], [8.859, 4.642, 8.448], [9.228, 9.149, 2.957], [9.846, 6.859, 9.354], [8.296, 6.398, 1.505], [2.207, 1.397, 4.8], [5.878, 2.629, 2.203], [0.752, 8.722, 8.866], [9.407, 5.382, 5.934], [5.183, 8.928, 0.742], [7.605, 9.203, 0.766], [3.599, 9.98, 4.198], [10.41, 4.919, 3.136], [1.372, 5.753, 4.964], [5.093, 3.308, 6.984], [0.67, 10.075, 3.829], [1.128, 1.651, 10.487], [1.892, 4.727, 1.873], [6.192, 7.075, 2.754], [3.614, 1.336, 1.021]], "P": [[7.243, 10.372, 6.022], [6.335, 9.777, 0.163], [10.086, 8.385, 9.481], [5.945, 3.699, 3.303], [0.603, 3.991, 2.281], [3.451, 0.517, 5.042], [10.554, 8.777, 3.63], [9.49, 3.256, 8.524], [2.02, 6.251, 6.305], [7.465, 6.231, 2.717]]}}, "structure_relaxed_by_dft": {"cubic_cell_side_angstrom": 10.682, "positions_angstrom": {"Al": [[9.898, 1.077, 6.487], [1.735, 3.001, 9.453], [5.765, 2.238, 5.819], [4.911, 6.687, 9.417], [2.828, 5.511, 0.499], [5.176, 1.966, 0.704], [7.796, 6.228, 5.828], [10.339, 6.011, 4.579], [0.672, 1.192, 3.984], [2.484, 0.453, 0.118], [2.307, 0.722, 7.79], [4.886, 5.076, 6.76], [9.784, 6.069, 7.64], [4.323, 3.471, 8.782], [10.174, 1.995, 0.416], [9.165, 9.746, 1.317], [2.322, 8.618, 9.719], [7.436, 8.356, 8.228], [4.912, 7.411, 1.609], [2.106, 8.113, 1.72]], "Na": [[7.728, 5.613, 10.134], [7.078, 1.421, 8.894], [10.403, 6.437, 0.944], [2.702, 3.776, 4.518], [4.223, 7.804, 4.659], [8.199, 1.384, 3.456], [5.286, 10.645, 2.916], [4.579, 9.421, 7.831]], "O": [[0.321, 3.499, 8.595], [3.509, 7.608, 2.543], [0.663, 7.878, 2.648], [4.673, 4.372, 3.657], [2.781, 10.415, 9.181], [1.929, 7.025, 0.296], [8.213, 6.459, 4.047], [0.682, 0.804, 7.312], [4.553, 6.115, 0.45], [0.961, 2.677, 2.956], [9.042, 2.395, 7.362], [8.718, 10.439, 6.41], [3.686, 7.817, 9.053], [6.235, 0.53, 0.748], [4.835, 5.193, 8.52], [9.051, 2.474, 9.8], [2.846, 4.209, 10.012], [6.578, 0.964, 6.691], [9.525, 0.763, 1.412], [7.026, 4.699, 2.71], [10.166, 8.72, 0.306], [0.906, 6.122, 7.382], [6.641, 9.153, 6.773], [2.654, 7.581, 6.211], [3.133, 5.143, 6.464], [6.378, 9.878, 9.33], [8.36, 7.165, 7.211], [8.929, 9.148, 8.876], [10.322, 7.857, 4.819], [6.108, 5.913, 5.906], [4.597, 1.498, 4.759], [6.686, 3.051, 4.516], [9.957, 1.605, 4.839], [10.437, 3.659, 1.033], [2.93, 2.312, 8.376], [2.149, 9.522, 0.704], [6.52, 7.258, 9.228], [3.458, 0.194, 6.557], [5.45, 2.744, 9.882], [6.951, 10.397, 4.555], [8.871, 4.636, 8.463], [9.231, 9.139, 2.958], [9.856, 6.858, 9.353], [8.296, 6.388, 1.505], [2.206, 1.377, 4.778], [5.88, 2.642, 2.202], [0.757, 8.726, 8.877], [9.402, 5.387, 5.94], [5.205, 8.941, 0.754], [7.621, 9.226, 0.76], [3.606, 9.973, 4.204], [10.416, 4.939, 3.122], [1.359, 5.74, 4.971], [5.086, 3.311, 6.986], [0.654, 10.079, 3.835], [1.135, 1.654, 10.491], [1.881, 4.738, 1.855], [6.198, 7.075, 2.747], [3.625, 1.333, 1.02]], "P": [[7.24, 10.375, 6.026], [6.349, 9.791, 0.163], [10.095, 8.382, 9.482], [5.942, 3.699, 3.31], [0.601, 4.001, 2.281], [3.445, 0.505, 5.045], [10.556, 8.775, 3.632], [9.499, 3.25, 8.526], [2.014, 6.242, 6.303], [7.469, 6.23, 2.719]]}}, "run_times": ["melt and quench on the learned potential PET-MAD-S 1.6 (with VASP's single points, to correct its pressure), 6 runs (97 to 102 atoms): 4,701 to 6,848 s each on 4 vCPUs (AMD EPYC, Intel Xeon).", "r²SCAN+rVV10 relaxation in VASP, 6 runs (97 to 102 atoms): 323 to 769 s each on 16 vCPUs (AMD EPYC, Intel Xeon).", "r²SCAN response to a field in VASP, 4 runs (97 to 102 atoms): 477 to 1,477 s each on 16 vCPUs (AMD EPYC, Intel Xeon).", "r²SCAN+rVV10 force constants in VASP, 4 runs (97 to 102 atoms): 817 to 1,182 s each on 16 vCPUs (AMD EPYC, Intel Xeon).", "r²SCAN+rVV10 elastic constants in VASP, 6 runs (97 to 102 atoms): 1,351 to 2,284 s each on 16 vCPUs (AMD EPYC, Intel Xeon).", "HSE06 levels in VASP, 4 runs (97 to 102 atoms): 92 to 124 s each on 16 vCPUs (AMD EPYC, Intel Xeon).", "r²SCAN optical spectrum in VASP, 4 runs (97 to 102 atoms): 557 to 650 s each on 16 vCPUs (AMD EPYC)."]}